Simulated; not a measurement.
{"formula": "AgRuCl6", "space_group": "R-3", "property": "effective masses", "method": {"name": "r²SCAN without spin–orbit coupling or phonons, as the bare bands' conductivity masses, averaged over each edge's carriers at 300 K", "program": "The DFT code and BoltzTraP2 26.3.1", "known_error": "We have no test on magnets or on bands as narrow as its holes', whose masses depend strongly on the functional, and whose real carriers often hop as small polarons."}, "notes": ["A carrier's mass is the harmonic mean over directions.", "The distance to the next band is the least at one k-point, among the states within 0.1 eV of the edge.", "The masses are averaged over magnetic domains.", "The moments are held in their order, which a real crystal may have lost at 300 K. Another order, even of nearly the same energy, can halve or double a heavy mass.", "The remaining notes are on the crystal's structure and ground state.", "r²SCAN can choose the wrong magnetic order, or give one to a crystal that really has none."], "caution": "Some of these results are doubtful; see the notes after them.", "values": {"electron_mass_mₑ": 1.9, "electron_masses_by_direction_mₑ": {"in the ab plane": 1.9, "along c": 1.9}, "electron_density_of_states_mass_mₑ": 1.8, "effective_density_of_conduction_states_at_300_K_per_cm3": 6e+19, "distance_to_the_next_conduction_band_of_its_spin_eV": 0.12, "hole_mass_mₑ": 4.7, "hole_masses_by_direction_mₑ": {"in the ab plane": 4.1, "along c": 6.9}, "hole_density_of_states_mass_mₑ": 8.1, "effective_density_of_valence_states_at_300_K_per_cm3": 5.8e+20, "distance_to_the_next_valence_band_of_its_spin_eV": 0.0}, "structure": {"cell": {"a": 6.161, "c": 17.027}, "sites": [["Ag", "3a", 0, 0, 0], ["Ru", "3b", 0, 0, 0.5], ["Cl", "18f", 0.0156, 0.3154, 0.422]], "relaxed_in": "r²SCAN", "starting_structure": "a calculated one from the Open Quantum Materials Database"}, "ground_state": {"method": "r²SCAN", "program": "dft", "energy_above_hull_meV_per_atom": 0, "magnetic_order": "antiferromagnetic"}, "notes_on_the_results": {"notes": ["The gap of these bands, 0.40 eV, is well under HSE06's, 1.02, so their edges may be other states than the real ones, or have other shapes.", "The magnetic cell is twice as large as the crystal's primitive cell. That folds the bands, so the next band can be the same one, brought from another wavevector.", "The remaining notes are on the crystal's structure and ground state.", "Without a U, the gap in r²SCAN of a compound with moments on an open d shell can be several times too narrow.", "The ground state leaves out spin–orbit coupling, which is strong on Ru, and can change or remove the moments, and with them the order and any gap."]}, "run_times": {"this_property": ["r²SCAN single point with band energies, 6 runs (16 atoms, 108 k-points, spin-polarised): from 35 s (bands at 1 k-point) to 98 s (bands at 320 k-points) on 16 vCPUs (Intel Xeon), summing to 6.3 min.", "BoltzTraP2, band interpolation and Boltzmann transport (16 atoms, 16 bands, 574 irreducible k-points): 11 s on 4 vCPUs (AMD EPYC).", "Together these used 1.7 vCPU-hours."]}}